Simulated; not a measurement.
{"formula": "Bi4Ge3O12", "space_group": "I-43d", "property": "the elastic constants, and the bulk, shear and Young's moduli, in a hybrid", "method": {"name": "small strains in a hybrid, starting from the crystal as relaxed in HSEsol", "program": "dft", "run_in": "HSEsol", "as_run": ["The DFT code strained the relaxed crystal in HSEsol. Its stresses are corrected for a coarse k-mesh by runs of r²SCAN."], "in_general": "The crystal is strained slightly along each independent direction, in the hybrid that relaxed it and its own magnetic order. Each cell's atoms are relaxed on a coarse k-mesh, and r²SCAN's change of stress on a fine one corrects for that, except in a magnetic or correlated insulator, or where a strain nearly closes r²SCAN's gap. The moduli are Hill's means at 0 K. The DFT code relaxes the crystal and each strained cell's atoms, and gives the stresses. Our own scripts combine them and fit the constants."}, "notes": ["The DFT code strained the relaxed crystal in HSEsol. Its stresses are corrected for a coarse k-mesh by runs of r²SCAN."], "structure": {"cell": {"a": 10.462}, "sites": [["Bi", "16c", 0.0871, 0.0871, 0.0871], ["Ge", "12a", 0.375, 0, 0.25], ["O", "48e", 0.038, 0.1238, 0.6804]], "relaxed_in": "HSEsol", "starting_structure": "a measured one from the Crystallography Open Database"}, "values": {"bulk_modulus_in_GPa": 58, "shear_modulus_in_GPa": 47, "Young's_modulus_in_GPa": 111}, "notes_on_the_results": {"notes": ["Elastic constants in GPa (atoms relaxed under strains of about 1%): C₁₁ = 124, C₁₂ = 25.3, C₄₄ = 46.0.", "A polycrystal, by Hill's mean: bulk modulus 58.1 GPa, shear modulus 47.2 GPa, Young's modulus 111 GPa, Poisson's ratio 0.18.", "Held at the hybrid's lattice and not its own, and with its atoms relaxed, r²SCAN gives a bulk modulus of 66.4 GPa and a shear modulus of 47.2 GPa."]}, "run_times": {"this_calculation": ["r²SCAN relaxation in a fixed cell for the elastic constants, 3 runs (38 atoms, 32 k-points): from 78 s (7 steps) to 1.9 min (6 steps) on 16 vCPUs (AMD EPYC), summing to 4.6 min.", "HSEsol relaxation in a fixed cell for the elastic constants, 2 runs (38 atoms, 2×2×2 k-mesh, 4 steps): 3.8 to 4.1 min each on 16 vCPUs (AMD EPYC).", "r²SCAN single point for the elastic constants, 4 runs (38 atoms): from 23 s (2×2×2 k-mesh) to 58 s (32 k-points) on 4 vCPUs (Intel Xeon), summing to 2.6 min.", "Together these used 3.5 vCPU-hours."]}}